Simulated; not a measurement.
{"formula": "ZnWO3F2", "space_group": "Cmcm", "property": "point defect", "of": {"defect": "Li on Zn's site"}, "method": {"name": "HSE06 supercell at one k-point, with the atoms held where r²SCAN left them after a search in PBEsol, and corrected for its size", "program": "VASP 6.6.1, with our DFT code for the band gap and the permittivities, and pydefect 0.10.1 for the correction", "known_error": "Only two deep acceptors' levels were checked, which were 0.06 and 0.13 eV deeper than measured; it binds localised holes less deeply than our study in r²SCAN, by up to 2 eV in the widest gaps."}, "notes": ["Charges from +1 to −1 were calculated, in a supercell of 70 atoms whose images lie 9.6 Å apart. There, at one mean-value k-point, away from Γ, VASP relaxed nine defect structures with PBEsol, and then, with r²SCAN, the best at each charge that the defect held. A relaxation stops, often at its first step in the second functional, once it is predicted to gain under 4 meV more in the first or 8 meV in the second, and that gain is counted. One that runs out of steps may have up to 50 meV left. The size correction (after Kumagai and Oba) uses a static permittivity of 9 to 62 by axis.", "Only the nearest neighbours are listed, so longer bonds may be left out.", "In such a compound of W, HSE06's gap may be too wide as well as too narrow, and the levels' depths err with it.", "The remaining notes are on the crystal's structure and ground state.", "In a wide-gap oxide of Ti, V, Nb, Ta, Mo or W, the gap in r²SCAN is typically 0 to 15% below the measured edge of absorption, by our tests."], "caution": "Some of these results are doubtful; see the notes after them.", "values": {"host_band_gap_eV": 5.04, "stable_charges": [0, -1], "further_charges_may_be_stable": true, "transition_levels": [{"charges": "0/-1", "above_valence_band_eV": 1.02, "below_conduction_band_eV": 4.02}]}, "structure": {"cell": {"a": 3.655, "b": 10.042, "c": 9.627}, "sites": [["Zn", "4a", 0, 0, 0], ["W", "4c", 0, 0.2686, 0.25], ["O", "4c", 0, 0.8136, 0.25], ["O", "8f", 0, 0.157, 0.11], ["F", "8f", 0, 0.4296, 0.1095]], "relaxed_in": "r²SCAN", "starting_structure": "a calculated one from the Open Quantum Materials Database"}, "ground_state": {"method": "r²SCAN", "program": "our DFT code", "energy_above_hull_meV_per_atom": 14, "magnetic_order": "none"}, "notes_on_the_results": {"notes": ["VASP then ran HSE06 on two of the defect's structures and on the perfect cell, with the atoms held. Those are the states that were stable in r²SCAN or might become so, and the hybrid hasn't tested any other charge. The valence-band top is the perfect cell's highest level, moved by r²SCAN's step from its k-point to the true top, and the gap of 5.0 eV is HSE06's by our DFT code. These values leave out spin–orbit coupling, which narrows the ground state's gap by 0.03 eV.", "As the Fermi level rises through the gap, the defect's charge goes from 0 to −1. (0/−1) lies 1.02 eV above the valence-band top and 4.02 eV below the conduction-band bottom. No positive state was found to be stable in the gap (but no starting structure put a second hole into the first one's distortion).", "Counting from the valence-band top, the study from r²SCAN's energies, in the same gap, has (0/−1) at 1.37 eV. That study's energy at a charge of 0 isn't plain r²SCAN's, whose self-interaction tends to spread a carrier. The trapped hole's energy is taken from its orbital, as calculated in the same structure without that carrier.", "At a charge of −1, it has 2 O at 1.93 Å and 2 F at 2.01 Å, where Zn had 2 O at 1.90 Å and 4 F at 2.22 Å (of which 2 F are now 2.84 Å away), and lies 0.5 Å off the site. At a charge of 0, with one unpaired electron and 80% of the atoms' spin on two O, it has 2 O at 1.90 to 2.00 Å and 2 F at 1.96 Å, where Zn had 2 O at 1.90 Å and 4 F at 2.22 Å (of which 2 F are now 2.91 to 2.95 Å away), and lies 0.5 Å off the site.", "At a charge of 0, HSE06 leaves a force of 1.3 eV/Å, net of any in the perfect cell, on an atom, so that state might gain up to some tenths of an eV by relaxing. With self-interaction taken out, the study in r²SCAN traps a hole 1.37 eV from the valence-band top, at a charge of 0. Methods can differ by half an eV or more on such a carrier, even on one structure.", "The remaining notes are on the crystal's structure and ground state.", "The crystal's relaxation began in space group P2_1/m with 14 atoms in the primitive cell, and ended within 0.03 Å of the higher symmetry of space group Cmcm."]}, "run_times": {"this_property": ["Our DFT code, r²SCAN single point, 2 runs (14 atoms): 8 s (60 k-points) and 16 s (234 k-points) on 4 vCPUs (AMD EPYC).", "Our DFT code, HSE06 single point with band energies (14 atoms, 30 k-points, bands at 7 k-points): 61 s on 16 vCPUs (AMD EPYC).", "Our DFT code, r²SCAN single point with band energies (14 atoms, 108 k-points, bands at 4 k-points): 12 s on 4 vCPUs (AMD EPYC).", "Our DFT code, r²SCAN DFPT Γ-point phonons, permittivity and Born charges with their ground state (14 atoms, 60 k-points, further k-points of its own for the field's response): 36 s on 16 vCPUs (AMD EPYC).", "pydefect, finite-size charge corrections, 17 runs: 2 to 4 s each on 4 vCPUs, summing to 46 s.", "Its runs, timed or not, include those on the perfect crystal, and the semilocal search for the defect's structures."]}}